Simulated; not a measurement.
{"formula": "Mg4PtAg2", "space_group": "R-3m", "property": "electric field gradients and quadrupole couplings", "method": {"name": "r²SCAN", "program": "dft", "known_error": "These runs use's own PAW data, which differ from the ground state's."}, "notes": ["The gradients are for atoms at rest. Vzz is the tensor's principal value of largest size. A coupling is the size of eQVzz/h, for the isotope's tabulated quadrupole moment Q (Stone, IAEA, INDC(NDS)-0833, 2021). A site's number counts its element's sites in the structure's order.", "Spin–orbit coupling is left out, which can move the gradients at and beside Pt. In our tests it moved some heavy elements' by next to nothing, and Bi's in Bi₂Se₃ by over half.", "We haven't compared a gradient at Pt with measurement, so the known error doesn't cover it."], "caution": "Some of these results are doubtful; see the notes after them.", "values": {"sites": {"Mg1": {"Vzz_1e21_V_per_m2": -1.94, "asymmetry": 0.0, "isotope": "25Mg", "quadrupole_coupling_size_MHz": 9.33, "highest_NQR_line_MHz": 2.8}, "Mg2": {"Vzz_1e21_V_per_m2": 1.82, "asymmetry": 0.0, "isotope": "25Mg", "quadrupole_coupling_size_MHz": 8.76, "highest_NQR_line_MHz": 2.63}, "Pt": {"Vzz_1e21_V_per_m2": -2.82, "asymmetry": 0.0, "Vzz_axis": "along c (towards a neighbouring Mg)"}, "Ag": {"Vzz_1e21_V_per_m2": -2.31, "asymmetry": 0.0}}}, "structure": {"cell": {"a": 4.549, "c": 22.23}, "sites": [["Mg", "6c", 0, 0, 0.1257], ["Mg", "6c", 0, 0, 0.3747], ["Pt", "3a", 0, 0, 0], ["Ag", "6c", 0, 0, 0.2524]], "relaxed_in": "r²SCAN", "starting_structure": "a calculated one from the Alexandria database"}, "ground_state": {"method": "r²SCAN", "program": "dft", "energy_above_hull_meV_per_atom": 71, "magnetic_order": "none"}, "notes_on_the_results": {"notes": ["At Pt, a coarser mesh of k-points changes the gradient by 16%.", "By Löwdin's projections in the DFT code, Pt's d orbitals hold 9.48 electrons, and dxy + dx²−y² − (dxz + dyz)/2 − dz² is +0.02, with z along the axis of Vzz. These counts move charge from anions to cations, so they compare only between sites with like neighbours, and to about 0.03 electron. A positive imbalance makes Vzz more positive, but uneven p orbitals, which aren't counted, often outweigh it.", "The gradient at Pt is what is left of large parts that cancel.", "At Mg1, Mg2 and Ag, a coarser mesh of k-points may change the gradient by up to a quarter, or by 0.04 × 10²¹ V/m² where it is small."]}, "run_times": {"this_property": ["r²SCAN single point with electric field gradients (7 atoms, 2,916 k-points): 72 s on 4 vCPUs (Intel Xeon).", "r²SCAN single point with electric field gradients on a coarser k-mesh as a check (7 atoms, 1,372 k-points): 24 s on 4 vCPUs (Intel Xeon).", "r²SCAN single point (7 atoms, 864 k-points): 17 s on 4 vCPUs (Intel Xeon).", "Together these used 7.5 vCPU-minutes."]}}